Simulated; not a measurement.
{"material": "amorphous SiO₂/largely crystalline HfO₂ with an oxide layer of 50% Tl and 50% Y", "family": "dipole layers between amorphous silica and largely crystalline hafnia", "design": {"dopant": "Y", "codopant": "Tl", "share": 50}, "added_cations_1e14_per_cm2": {"Tl": 3.63, "Y": 3.63}, "method": "Learned potentials made this structure. NEP89 quenched the two films, and PET-MAD relaxed them, and then, with every mass set to 25 u, melted the middle of the stack at 5000 K, held it at 3200 K for 4.5 ps, cooled it to 1400 K in 9 ps and then to 100 K, and relaxed it. r²SCAN at 500 eV (PAW, Γ point, dipole correction) then relaxed it for up to 12 steps, towards 0.12 eV/Å. Atoms tagged 0 stayed where the potentials put them, and those tagged 2 moved as one body. The undoped stacks' and crystalline oxides' values were calculated beforehand in the DFT code, with the same PAW files. A threshold shift is the vacuum step of a blank, which is the same stack with a layer of HfO₂, less this stack's.", "check_against_measurements": "This method missed its check: for six elements, differences between mean shifts were 0.32 V off, where 0.25 was allowed and predicting no change gives 0.44. That supports a large change's direction, and not its size. The other quantities are unchecked. No measured shift was compared for Tl. Measured with Y alone, in other stacks: −0.14 V for 0.1 nm of its oxide, and −0.22 V for 0.7 nm (Zheng et al., IEEE Transactions on Electron Devices, 2022).", "limits": "There is no silicon channel, gate metal or fixed charge, and the layer was put at the interface by hand. The potentials have no explicit long-range electrostatics. PET-MAD's energies favour large dipoles more than r²SCAN's do, so it probably exaggerates differences between layers. The slab's free faces can set its gap. The melt's height is fixed by an assumed volume for each oxide, which the added thickness mostly repeats.", "note": "This is one small glass. Its step scatters from glass to glass by 0.6 to 1.2 V, depending on the layer, so only the mean of many is a prediction. A state's shares are as the DFT code divides it among the atoms, and another division would give other shares.", "zero_of_the_shifts": "The blank only adds HfO₂ to HfO₂, which should shift nothing, yet its vacuum step lies 0.26 ± 0.05 V from that of the stack with no layer, for an unknown cause. So the zero of these shifts is unsure by about that much, and those from the blank were mostly more negative than the measured ones.", "threshold_shift_of_all_cells_V": {"mean": -0.823, "standard_error": 0.08, "cells": 124, "mean_from_the_stack_with_no_layer": -0.56}, "r2SCAN": {"vacuum_step_hafnia_less_silica_eV": -0.292, "slab_gap_eV": 3.561, "highest_filled_state_shares": {"O": 0.94, "Si": 0.0, "Hf": 0.04, "Y": 0.01, "Tl": 0.01}, "lowest_empty_state_shares": {"O": 0.42, "Si": 0.07, "Hf": 0.01, "Y": 0.01, "Tl": 0.49}, "threshold_shift_V": -1.169, "largest_force_left_eV_per_angstrom": 0.12, "dopants": {"Tl": {"effective_coordination_number": 4.81, "oxygen_bond_angstrom": 2.787, "share_of_its_oxygens_on_Si": 0.5, "share_of_its_oxygens_on_Hf": 0.71}, "Y": {"effective_coordination_number": 4.46, "oxygen_bond_angstrom": 2.219, "share_of_its_oxygens_on_Si": 0.39, "share_of_its_oxygens_on_Hf": 0.67}}, "Si_O_Si_bridges": 41, "oxygens_on_one_Si": 14, "O_O_bonds": 0}, "structure_from_the_learned_potentials": {"cell_angstrom": [10.5, 10.5, 29.0], "elements": "O Si O O O O O O O O O O O Si Si Si O O Si Si O O O O Si Si O Si Si O Si O Si O O O O Si O Si Si O O O Si O O O O O Si O O O O O O O Si O Si O Si O O Si Si Si Si O O O Hf O O Hf Hf O O O O O O O O O O O O Hf O O O Hf O Hf O O O O O O Hf O Hf O O Hf Hf Hf O O Hf O O O Hf Hf O O O O Hf O Hf Hf O Hf O Hf O Hf O O Hf Hf O O O Hf O O O Hf Y Tl O Tl Tl Tl O O Y O O O Y O Y O", "tags": "0110011100010000110011011111000110010011100000101001011000011110001100111112112222211121222111121121222111221121222211221121212211222112221112121111111111111111", "positions_angstrom": [[9.02, 7.674, 5.996], [9.006, 2.011, 15.404], [2.853, 7.354, 10.848], [6.569, 7.898, 8.606], [5.704, 0.952, 7.648], [2.3, 9.279, 12.627], [10.074, 3.152, 15.013], [2.956, 1.609, 9.634], [7.184, 9.766, 6.058], [5.627, 4.313, 5.43], [6.888, 3.154, 7.315], [0.752, 2.828, 11.454], [9.786, 10.264, 5.956], [10.114, 6.482, 6.334], [3.222, 9.884, 6.276], [6.782, 3.162, 5.687], [9.426, 7.464, 12.562], [1.263, 7.102, 13.676], [4.653, 4.762, 6.696], [9.652, 3.538, 5.971], [5.584, 6.004, 10.248], [9.439, 5.975, 14.651], [3.261, 10.345, 7.828], [4.609, 9.068, 11.214], [10.331, 6.381, 13.414], [1.714, 6.794, 9.798], [2.102, 9.755, 10.069], [9.718, 8.253, 11.162], [9.175, 4.836, 8.593], [6.327, 1.685, 5.196], [5.993, 0.391, 6.124], [6.795, 10.117, 9.978], [2.992, 8.97, 11.209], [0.166, 2.249, 5.829], [3.303, 5.57, 6.272], [9.731, 4.4, 10.028], [5.41, 5.811, 7.662], [2.508, 6.942, 6.688], [6.878, 9.853, 12.555], [5.849, 10.137, 11.355], [7.608, 8.908, 9.247], [2.224, 7.022, 8.281], [3.272, 8.268, 6.196], [9.987, 6.098, 7.926], [8.67, 9.215, 6.487], [1.891, 0.118, 5.655], [8.363, 8.028, 10.349], [4.352, 3.371, 7.532], [9.813, 9.776, 11.682], [10.084, 5.055, 5.524], [0.534, 0.724, 6.359], [0.152, 5.106, 12.439], [1.067, 7.062, 5.977], [4.963, 0.996, 11.488], [5.519, 2.625, 9.698], [8.748, 9.251, 8.108], [8.274, 3.358, 5.115], [9.363, 3.619, 7.554], [5.638, 2.512, 8.121], [3.692, 3.326, 11.498], [7.145, 3.96, 16.874], [1.685, 5.217, 10.263], [0.496, 4.339, 11.041], [4.597, 10.316, 5.556], [0.81, 0.624, 7.988], [6.348, 6.304, 8.862], [4.205, 2.141, 10.596], [1.653, 8.675, 14.01], [2.168, 0.381, 8.878], [7.698, 5.417, 8.857], [9.554, 0.881, 16.398], [0.379, 7.566, 10.266], [8.69, 7.687, 19.047], [0.494, 8.537, 20.267], [6.994, 6.137, 19.748], [2.07, 0.869, 23.452], [2.101, 9.603, 19.391], [1.884, 1.235, 14.979], [3.819, 7.268, 23.884], [3.819, 10.074, 23.825], [7.318, 10.076, 23.832], [7.321, 2.018, 23.883], [3.819, 4.825, 23.83], [7.294, 8.761, 20.235], [7.229, 3.564, 20.344], [3.81, 8.816, 20.239], [9.059, 4.872, 21.876], [4.7, 8.67, 17.708], [9.068, 7.593, 22.069], [9.068, 0.871, 23.455], [5.568, 10.12, 21.871], [4.17, 2.591, 16.013], [3.768, 5.916, 16.382], [5.588, 7.816, 19.34], [9.655, 7.626, 17.164], [2.07, 6.119, 23.457], [2.053, 7.654, 18.398], [9.925, 6.085, 19.484], [9.058, 10.12, 21.871], [8.443, 4.653, 17.619], [7.317, 4.827, 23.838], [5.568, 4.871, 21.876], [5.57, 0.87, 23.456], [8.674, 1.237, 13.97], [5.564, 4.689, 19.704], [4.324, 6.236, 19.41], [3.819, 2.015, 23.882], [0.32, 3.456, 22.357], [2.732, 1.415, 16.681], [2.076, 2.45, 19.612], [2.067, 4.867, 21.874], [8.986, 2.229, 19.085], [3.821, 8.705, 22.354], [2.07, 2.341, 22.065], [5.569, 7.592, 22.071], [2.067, 10.116, 21.869], [3.274, 7.72, 16.849], [8.975, 4.224, 19.582], [0.317, 10.075, 23.822], [0.32, 7.268, 23.882], [9.205, 9.711, 18.507], [0.81, 0.8, 19.899], [0.32, 8.704, 22.353], [1.524, 9.99, 17.369], [7.319, 3.461, 22.36], [10.167, 9.536, 16.593], [7.321, 7.269, 23.885], [3.82, 3.456, 22.356], [0.462, 3.676, 20.207], [4.287, 4.444, 15.196], [0.321, 2.016, 23.882], [9.068, 6.122, 23.46], [5.572, 2.343, 22.071], [1.781, 2.808, 17.711], [8.675, 9.845, 13.508], [5.57, 6.12, 23.46], [9.069, 2.344, 22.068], [0.318, 4.826, 23.828], [7.092, 7.66, 17.834], [9.374, 0.562, 19.895], [3.78, 3.444, 20.204], [2.069, 7.59, 22.067], [6.577, 5.008, 15.749], [7.319, 8.71, 22.357], [7.917, 6.937, 15.976], [7.418, 4.226, 13.293], [2.563, 4.311, 14.263], [0.613, 4.975, 16.544], [5.713, 0.949, 19.452], [9.332, 1.467, 10.314], [0.264, 9.39, 14.49], [3.201, 0.866, 18.87], [1.275, 2.773, 13.693], [5.134, 5.116, 13.481], [7.627, 2.639, 16.034], [5.966, 3.746, 17.962], [4.127, 5.399, 11.666], [2.76, 8.639, 15.161], [1.513, 6.386, 20.024], [8.296, 8.949, 15.189]]}, "structure_after_r2SCAN": {"cell_angstrom": [10.5, 10.5, 29.0], "elements": "O Si O O O O O O O O O O O Si Si Si O O Si Si O O O O Si Si O Si Si O Si O Si O O O O Si O Si Si O O O Si O O O O O Si O O O O O O O Si O Si O Si O O Si Si Si Si O O O Hf O O Hf Hf O O O O O O O O O O O O Hf O O O Hf O Hf O O O O O O Hf O Hf O O Hf Hf Hf O O Hf O O O Hf Hf O O O O Hf O Hf Hf O Hf O Hf O Hf O O Hf Hf O O O Hf O O O Hf Y Tl O Tl Tl Tl O O Y O O O Y O Y O", "tags": "0110011100010000110011011111000110010011100000101001011000011110001100111112112222211121222111121121222111221121222211221121212211222112221112121111111111111111", "positions_angstrom": [[9.02, 7.674, 5.996], [9.51, 2.249, 15.116], [2.924, 7.352, 10.845], [6.569, 7.898, 8.606], [5.704, 0.952, 7.648], [2.582, 9.42, 12.563], [10.649, 3.293, 14.678], [2.95, 1.625, 9.617], [7.184, 9.766, 6.058], [5.627, 4.313, 5.43], [6.888, 3.154, 7.315], [0.86, 2.868, 11.408], [9.786, 10.264, 5.956], [10.114, 6.482, 6.334], [3.222, 9.884, 6.276], [6.782, 3.162, 5.687], [9.564, 7.473, 12.515], [1.503, 7.262, 13.5], [4.653, 4.762, 6.696], [9.652, 3.538, 5.971], [5.575, 5.993, 10.234], [9.83, 6.061, 14.618], [3.261, 10.345, 7.828], [4.772, 9.022, 11.113], [10.6, 6.482, 13.315], [1.79, 6.781, 9.802], [2.193, 9.722, 10.031], [9.782, 8.249, 11.102], [9.175, 4.836, 8.593], [6.327, 1.685, 5.196], [5.993, 0.391, 6.124], [6.864, 10.153, 9.924], [3.152, 8.969, 11.134], [0.166, 2.249, 5.829], [3.303, 5.57, 6.272], [9.773, 4.436, 10.027], [5.41, 5.811, 7.662], [2.508, 6.942, 6.688], [7.011, 10.0, 12.496], [5.944, 10.16, 11.307], [7.629, 8.892, 9.244], [2.224, 7.022, 8.281], [3.272, 8.268, 6.196], [9.987, 6.098, 7.926], [8.67, 9.215, 6.487], [1.891, 0.118, 5.655], [8.388, 8.016, 10.35], [4.352, 3.371, 7.532], [9.932, 9.783, 11.554], [10.084, 5.055, 5.524], [0.534, 0.724, 6.359], [0.436, 5.228, 12.333], [1.067, 7.062, 5.977], [4.972, 0.962, 11.431], [5.5, 2.655, 9.697], [8.748, 9.251, 8.108], [8.274, 3.358, 5.115], [9.363, 3.619, 7.554], [5.638, 2.512, 8.121], [3.682, 3.249, 11.571], [7.659, 4.228, 16.673], [1.778, 5.182, 10.138], [0.601, 4.365, 10.968], [4.597, 10.316, 5.556], [0.81, 0.624, 7.988], [6.348, 6.304, 8.862], [4.204, 2.121, 10.586], [1.898, 8.804, 13.907], [2.168, 0.381, 8.878], [7.698, 5.417, 8.857], [10.011, 1.124, 16.133], [0.428, 7.527, 10.219], [9.228, 8.063, 18.879], [0.988, 8.866, 20.075], [7.519, 6.458, 19.539], [2.605, 1.214, 23.25], [2.632, 9.923, 19.249], [2.422, 1.417, 14.826], [4.354, 7.612, 23.682], [4.354, 10.42, 23.623], [7.852, 10.421, 23.631], [7.856, 2.363, 23.681], [4.354, 5.17, 23.628], [7.813, 9.103, 20.048], [7.767, 3.89, 20.14], [4.355, 9.148, 20.048], [9.594, 5.217, 21.674], [5.171, 8.964, 17.478], [9.603, 7.938, 21.867], [9.603, 1.216, 23.253], [6.103, 10.465, 21.669], [4.688, 2.818, 15.797], [4.278, 6.131, 16.199], [6.116, 8.147, 19.129], [10.155, 7.962, 16.984], [2.604, 6.464, 23.255], [2.56, 7.96, 18.269], [10.421, 6.429, 19.268], [9.593, 10.465, 21.669], [8.933, 4.983, 17.397], [7.852, 5.172, 23.636], [6.103, 5.216, 21.674], [6.105, 1.215, 23.254], [9.0, 1.44, 13.75], [6.093, 5.006, 19.498], [4.876, 6.554, 19.129], [4.354, 2.36, 23.681], [0.855, 3.801, 22.155], [3.266, 1.64, 16.526], [2.608, 2.786, 19.412], [2.602, 5.212, 21.672], [9.564, 2.595, 18.861], [4.356, 9.05, 22.152], [2.605, 2.686, 21.863], [6.104, 7.937, 21.869], [2.602, 10.461, 21.668], [3.759, 7.913, 16.725], [9.493, 4.576, 19.371], [0.852, 10.42, 23.62], [0.855, 7.612, 23.681], [9.744, 10.08, 18.339], [1.336, 1.145, 19.719], [0.855, 9.049, 22.151], [2.034, 10.333, 17.244], [7.854, 3.806, 22.158], [10.723, 9.849, 16.47], [7.856, 7.614, 23.683], [4.355, 3.801, 22.154], [1.02, 4.063, 19.986], [4.861, 4.659, 15.054], [0.856, 2.361, 23.68], [9.603, 6.467, 23.258], [6.106, 2.688, 21.869], [2.331, 3.076, 17.497], [8.857, 10.027, 13.392], [6.105, 6.466, 23.259], [9.604, 2.689, 21.867], [0.853, 5.171, 23.626], [7.612, 8.044, 17.679], [9.901, 0.942, 19.716], [4.314, 3.784, 19.998], [2.604, 7.935, 21.865], [7.005, 5.273, 15.588], [7.854, 9.055, 22.155], [8.362, 7.166, 15.876], [7.914, 4.35, 13.011], [3.18, 4.64, 13.922], [1.07, 5.182, 16.317], [6.259, 1.262, 19.272], [9.309, 1.591, 10.507], [0.537, 9.572, 14.351], [3.742, 1.18, 18.722], [1.952, 2.933, 13.448], [5.688, 5.124, 13.275], [8.187, 2.972, 15.776], [6.503, 3.989, 17.779], [4.242, 5.368, 11.805], [2.966, 8.722, 15.091], [1.98, 6.661, 19.854], [8.501, 9.118, 15.005]]}, "run_times": ["melt and quench of 2 cells with the learned potential PET-MAD, 64 runs (160 atoms): 2,143 to 5,660 s each on 4 vCPUs (AMD EPYC, Intel Xeon).", "r²SCAN relaxation, 124 runs (160 atoms): 97 to 1,588 s each on 16 vCPUs (AMD EPYC, Intel Xeon).", "HSE06 single point, 4 runs (160 atoms): 531 to 1,010 s each on 16 vCPUs (AMD EPYC, Intel Xeon)."]}